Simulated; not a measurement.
{"series": "ZrO2 with 2 X on cation sites and 1 anion vacancy, in a cell of 32 formula units, as a (111) film at 0% strain", "what_changes": "the element X", "about": "These values are gathered from the members' own records, and the series may have further members that aren't given here. A pair of members is compared in the methods that have both. The methods disagree on it if two put it in opposite orders, each by more than any stated margin, and it's otherwise too close to tell if one is within that margin. Signs are counted likewise. A percentage is null where the mean size is within the margin. Agreement between methods doesn't show that they're right.", "quantities": [{"quantity": "the monoclinic (P2₁/c) phase's energy over that of the polar phase in the film's named orientation, in meV per formula unit", "methods_and_checks": ["DFT, from structures that the learned potential PET-MAD proposed. Each semilocal functional has its own relaxations, and any other method is a single point on those of r²SCAN+rVV10. A film is a bulk cell, strained from its own composition's stress-free polar phase. This phase takes its lowest orientation on that plane in r²SCAN+rVV10, while the polar one that it's set against isn't turned. The other methods mostly keep that orientation, which needn't be their lowest. The nearest checks against measurements follow, for r²SCAN+rVV10. The tetragonal phase's energy over the monoclinic's at 0 K, against the heats of that change in hot HfO2 and ZrO2: 28% too high on 2 values (mark 30%); the change is 98% off. This missed our marks. Whether the dopants with which one lab found a high remanent polarisation (Y, La, Sr, Ba, Nd, Sm and Er) favour polar over monoclinic HfO2, at 6.25%, more than those with a low one (Al, Ga, In, Mg, Co and Ni): 42 of 42 pairs go the right way. This met our marks. The order within either group wasn't tested. Which way HfO2's phases move with more Y, Sr, Ba, Mg or Ce, against experiment: 5 of 6 go the right way. This met our marks. The wrong one is Mg's."], "members": [{"member": "Al", "r²SCAN+rVV10": 64.3, "r²SCAN": 65.3, "PBEsol": 57.7, "LDA": 62.6, "HSE06": 70.5}, {"member": "Y", "r²SCAN+rVV10": 69.7, "r²SCAN": 69.5, "PBEsol": 62.8, "LDA": 68.6, "HSE06": 73.8}, {"member": "La", "note": "Its own record lists a doubt. The cell that is listed as the monoclinic phase is strongly distorted, and lies 25% of the way to the polar phase.", "r²SCAN": 60.3, "PBEsol": 54.7, "LDA": 59.0, "HSE06": 66.1}, {"member": "Gd", "r²SCAN+rVV10": 70.3, "r²SCAN": 70.9, "PBEsol": 63.4, "LDA": 68.6, "HSE06": 76.4}, {"member": "Ga", "note": "Its own record lists a doubt. The cell that is listed as the monoclinic phase is strongly distorted, and lies 26% of the way to the polar phase.", "r²SCAN": 63.6, "PBEsol": 56.5, "LDA": 60.8, "HSE06": 69.7}, {"member": "Sc", "note": "Its own record lists a doubt. The cell that is listed as the monoclinic phase is strongly distorted, and lies 43% of the way to the tetragonal phase. In LDA, the monoclinic phase relaxed to a structure nearer to the tetragonal phase.", "r²SCAN": 25.3, "PBEsol": 33.8, "HSE06": 16.7}, {"member": "In", "r²SCAN+rVV10": 58.0, "r²SCAN": 58.2, "PBEsol": 52.7, "LDA": 57.5, "HSE06": 63.4}, {"member": "Nd", "r²SCAN+rVV10": 59.8, "r²SCAN": 60.9, "PBEsol": 54.8, "LDA": 59.1, "HSE06": 66.8}, {"member": "Er", "r²SCAN+rVV10": 68.2, "r²SCAN": 67.9, "PBEsol": 61.6, "LDA": 67.0, "HSE06": 73.7}, {"member": "Lu", "r²SCAN+rVV10": 59.3, "r²SCAN": 60.0, "PBEsol": 53.7, "LDA": 58.5, "HSE06": 65.8}]}, {"quantity": "the tetragonal (P4₂/nmc) phase's energy over that of the polar phase in the film's named orientation, in meV per formula unit", "methods_and_checks": ["DFT, from structures that the learned potential PET-MAD proposed. Each semilocal functional has its own relaxations, and any other method is a single point on those of r²SCAN+rVV10. A film is a bulk cell, strained from its own composition's stress-free polar phase. This phase takes its lowest orientation on that plane in r²SCAN+rVV10, while the polar one that it's set against isn't turned. The other methods mostly keep that orientation, which needn't be their lowest. The nearest checks against measurements follow, for r²SCAN+rVV10. The tetragonal phase's energy over the monoclinic's at 0 K, against the heats of that change in hot HfO2 and ZrO2: 28% too high on 2 values (mark 30%); the change is 98% off. This missed our marks. Whether the dopants with which one lab found a high remanent polarisation (Y, La, Sr, Ba, Nd, Sm and Er) favour polar over monoclinic HfO2, at 6.25%, more than those with a low one (Al, Ga, In, Mg, Co and Ni): 42 of 42 pairs go the right way. This met our marks. The order within either group wasn't tested. Which way HfO2's phases move with more Y, Sr, Ba, Mg or Ce, against experiment: 5 of 6 go the right way. This met our marks. The wrong one is Mg's."], "members": [{"member": "Al", "r²SCAN": 3.2, "PBEsol": 2.6, "LDA": -9.7, "HSE06": 6.1}, {"member": "Y", "r²SCAN": 5.5, "PBEsol": 0.0, "LDA": -18.5, "HSE06": 6.5}, {"member": "La", "r²SCAN": 4.5, "PBEsol": 0.9, "LDA": -12.6, "HSE06": 5.2}, {"member": "Gd", "r²SCAN+rVV10": -0.4, "r²SCAN": 6.0, "PBEsol": 0.1, "LDA": -18.7, "HSE06": 7.6}, {"member": "Ga", "r²SCAN": 1.2, "PBEsol": -1.9, "LDA": -16.2, "HSE06": 3.5}, {"member": "Sc", "r²SCAN+rVV10": 11.1, "r²SCAN": 16.7, "PBEsol": 11.5, "LDA": -5.6, "HSE06": 18.3}, {"member": "In", "r²SCAN+rVV10": 13.6, "r²SCAN": 18.5, "PBEsol": 14.2, "LDA": -1.0, "HSE06": 20.4}, {"member": "Nd", "note": "Its own record lists a doubt. The cell that is listed as tetragonal is so only on average. It has distorted with the cell's own period, and only 69% of the Hf and Zr that could have eight bonds keep them. An undistorted tetragonal phase would lie higher.", "r²SCAN+rVV10": 0.0, "r²SCAN": 3.7, "PBEsol": -1.5, "LDA": -18.0, "HSE06": 2.6}, {"member": "Er", "r²SCAN+rVV10": 0.0, "r²SCAN": 6.1, "PBEsol": 0.8, "LDA": -17.6, "HSE06": 7.0}, {"member": "Lu", "r²SCAN+rVV10": 4.0, "r²SCAN": 10.1, "PBEsol": 4.9, "LDA": -12.9, "HSE06": 10.3}]}, {"quantity": "the best-oriented polar phase's energy over that of the polar phase in the film's named orientation, in meV per formula unit", "methods_and_checks": ["DFT, from structures that the learned potential PET-MAD proposed. Each semilocal functional has its own relaxations, and any other method is a single point on those of r²SCAN+rVV10. A film is a bulk cell, strained from its own composition's stress-free polar phase. This phase takes its lowest orientation on that plane in r²SCAN+rVV10, while the polar one that it's set against isn't turned. The other methods mostly keep that orientation, which needn't be their lowest. The nearest checks against measurements follow, for r²SCAN+rVV10. The tetragonal phase's energy over the monoclinic's at 0 K, against the heats of that change in hot HfO2 and ZrO2: 28% too high on 2 values (mark 30%); the change is 98% off. This missed our marks. Whether the dopants with which one lab found a high remanent polarisation (Y, La, Sr, Ba, Nd, Sm and Er) favour polar over monoclinic HfO2, at 6.25%, more than those with a low one (Al, Ga, In, Mg, Co and Ni): 42 of 42 pairs go the right way. This met our marks. The order within either group wasn't tested. Which way HfO2's phases move with more Y, Sr, Ba, Mg or Ce, against experiment: 5 of 6 go the right way. This met our marks. The wrong one is Mg's."], "members": [{"member": "Al", "r²SCAN+rVV10": 0.0, "r²SCAN": 0.0, "PBEsol": 0.0, "LDA": 0.0, "HSE06": 0.0}, {"member": "Y", "r²SCAN+rVV10": 0.0, "r²SCAN": 0.0, "PBEsol": 0.0, "LDA": 0.0, "HSE06": 0.0}, {"member": "La", "r²SCAN+rVV10": 0.0, "r²SCAN": 0.0, "PBEsol": 0.0, "LDA": 0.0, "HSE06": 0.0}, {"member": "Gd", "r²SCAN+rVV10": -0.3, "r²SCAN": -0.3, "PBEsol": -0.3, "LDA": -0.3, "HSE06": -0.3}, {"member": "Ga", "r²SCAN+rVV10": 0.0, "r²SCAN": 0.0, "PBEsol": 0.0, "LDA": 0.0, "HSE06": 0.0}, {"member": "Sc", "r²SCAN+rVV10": -0.2, "r²SCAN": -0.3, "PBEsol": -0.3, "LDA": -0.3, "HSE06": -0.3}, {"member": "In", "r²SCAN+rVV10": 0.0, "r²SCAN": 0.0, "PBEsol": 0.0, "LDA": 0.0, "HSE06": 0.0}, {"member": "Nd", "r²SCAN+rVV10": 0.0, "r²SCAN": 0.0, "PBEsol": 0.0, "LDA": 0.0, "HSE06": 0.0}, {"member": "Er", "r²SCAN+rVV10": 0.0, "r²SCAN": 0.0, "PBEsol": 0.0, "LDA": 0.0, "HSE06": 0.0}, {"member": "Lu", "r²SCAN+rVV10": 0.0, "r²SCAN": 0.0, "PBEsol": 0.0, "LDA": 0.0, "HSE06": 0.0}], "agreement": {"margin": 2.0, "all methods": {"on_each_member's_sign": {"agree": 0, "disagree": 0, "too_close_to_tell": 10}, "on_each_pair's_order": {"agree": 0, "disagree": 0, "too_close_to_tell": 45}}, "r²SCAN against r²SCAN+rVV10": {"on_each_member's_sign": {"agree": 0, "disagree": 0, "too_close_to_tell": 10}, "on_each_pair's_order": {"agree": 0, "disagree": 0, "too_close_to_tell": 45}, "mean_difference": -0.01, "mean_absolute_difference_as_percent_of_the_mean_size": null, "mean_absolute_difference_in_changes_between_members_as_percent_of_their_mean_size": null}, "PBEsol against r²SCAN+rVV10": {"on_each_member's_sign": {"agree": 0, "disagree": 0, "too_close_to_tell": 10}, "on_each_pair's_order": {"agree": 0, "disagree": 0, "too_close_to_tell": 45}, "mean_difference": -0.01, "mean_absolute_difference_as_percent_of_the_mean_size": null, "mean_absolute_difference_in_changes_between_members_as_percent_of_their_mean_size": null}, "LDA against r²SCAN+rVV10": {"on_each_member's_sign": {"agree": 0, "disagree": 0, "too_close_to_tell": 10}, "on_each_pair's_order": {"agree": 0, "disagree": 0, "too_close_to_tell": 45}, "mean_difference": -0.01, "mean_absolute_difference_as_percent_of_the_mean_size": null, "mean_absolute_difference_in_changes_between_members_as_percent_of_their_mean_size": null}, "HSE06 against r²SCAN+rVV10": {"on_each_member's_sign": {"agree": 0, "disagree": 0, "too_close_to_tell": 10}, "on_each_pair's_order": {"agree": 0, "disagree": 0, "too_close_to_tell": 45}, "mean_difference": -0.01, "mean_absolute_difference_as_percent_of_the_mean_size": null, "mean_absolute_difference_in_changes_between_members_as_percent_of_their_mean_size": null}}}, {"quantity": "the polar phase's gap, in eV", "methods_and_checks": ["DFT, from structures that the learned potential PET-MAD proposed. Each semilocal functional has its own relaxations, and any other method is a single point on those of r²SCAN+rVV10. A film is a bulk cell, strained from its own composition's stress-free polar phase. The gap counts a defect's level. The nearest checks against measurements follow. The HSE06 gap, against a film of Hf0.5Zr0.5O2: 6% too high on 1 value (mark 10%). This met our marks."], "members": [{"member": "Al", "r²SCAN+rVV10": 4.04, "r²SCAN": 4.06, "PBEsol": 3.59, "LDA": 3.6, "HSE06": 5.16}, {"member": "Y", "r²SCAN+rVV10": 3.73, "r²SCAN": 3.8, "PBEsol": 3.34, "LDA": 3.32, "HSE06": 4.84}, {"member": "La", "r²SCAN+rVV10": 3.84, "r²SCAN": 3.88, "PBEsol": 3.39, "LDA": 3.37, "HSE06": 4.91}, {"member": "Gd", "r²SCAN+rVV10": 3.96, "r²SCAN": 3.99, "PBEsol": 3.5, "LDA": 3.53, "HSE06": 5.05}, {"member": "Ga", "r²SCAN+rVV10": 4.03, "r²SCAN": 4.05, "PBEsol": 3.58, "LDA": 3.6, "HSE06": 5.14}, {"member": "Sc", "r²SCAN+rVV10": 3.79, "r²SCAN": 3.87, "PBEsol": 3.41, "LDA": 3.37, "HSE06": 4.92}, {"member": "In", "r²SCAN+rVV10": 3.84, "r²SCAN": 3.9, "PBEsol": 3.42, "LDA": 3.41, "HSE06": 4.96}, {"member": "Nd", "r²SCAN+rVV10": 3.75, "r²SCAN": 3.8, "PBEsol": 3.33, "LDA": 3.3, "HSE06": 4.82}, {"member": "Er", "r²SCAN+rVV10": 3.72, "r²SCAN": 3.8, "PBEsol": 3.33, "LDA": 3.31, "HSE06": 4.83}, {"member": "Lu", "r²SCAN+rVV10": 3.73, "r²SCAN": 3.81, "PBEsol": 3.34, "LDA": 3.31, "HSE06": 4.85}], "agreement": {"margin": 0.03, "all methods": {"on_each_member's_sign": {"agree": 10, "disagree": 0}, "on_each_pair's_order": {"agree": 35, "disagree": 0, "too_close_to_tell": 10}}, "r²SCAN against r²SCAN+rVV10": {"on_each_member's_sign": {"agree": 10, "disagree": 0}, "on_each_pair's_order": {"agree": 35, "disagree": 0, "too_close_to_tell": 10}, "mean_difference": 0.053, "mean_absolute_difference_in_changes_between_members_as_percent_of_their_mean_size": 20.3}, "PBEsol against r²SCAN+rVV10": {"on_each_member's_sign": {"agree": 10, "disagree": 0}, "on_each_pair's_order": {"agree": 35, "disagree": 0, "too_close_to_tell": 10}, "mean_difference": -0.42, "mean_absolute_difference_as_percent_of_the_mean_size": 10.9, "mean_absolute_difference_in_changes_between_members_as_percent_of_their_mean_size": 25.1}, "LDA against r²SCAN+rVV10": {"on_each_member's_sign": {"agree": 10, "disagree": 0}, "on_each_pair's_order": {"agree": 36, "disagree": 0, "too_close_to_tell": 9}, "mean_difference": -0.431, "mean_absolute_difference_as_percent_of_the_mean_size": 11.2, "mean_absolute_difference_in_changes_between_members_as_percent_of_their_mean_size": 14.7}, "HSE06 against r²SCAN+rVV10": {"on_each_member's_sign": {"agree": 10, "disagree": 0}, "on_each_pair's_order": {"agree": 36, "disagree": 0, "too_close_to_tell": 9}, "mean_difference": 1.1, "mean_absolute_difference_as_percent_of_the_mean_size": 28.8, "mean_absolute_difference_in_changes_between_members_as_percent_of_their_mean_size": 16.6}}}, {"quantity": "the barrier to uniform reversal by the tetragonal structure, in meV per formula unit", "methods_and_checks": ["DFT, from structures that the learned potential PET-MAD proposed. Each semilocal functional has its own relaxations, and any other method is a single point on those of r²SCAN+rVV10. A film is a bulk cell, strained from its own composition's stress-free polar phase. A barrier is its top over the starting state, so it leaves out the larger climb from any lower structure on the way. Barriers have no measured values. The nearest checks against measurements follow, for r²SCAN+rVV10. The steepest slope of a uniform reversal's energy against its polarisation, on the route where it's least, against the coercive fields along c of (111) HfO2 films with Ce, Y or Zr: 7.7 times as large on 5 values (mark 50%). This missed our marks. Films switch by nuclei and moving walls."], "members": [{"member": "Al", "note": "No value, as the reversed state relaxed to a structure nearer to the tetragonal phase."}, {"member": "Y", "r²SCAN+rVV10": 32.2, "r²SCAN": 31.9, "PBEsol": 31.7, "LDA": 28.1, "HSE06": 31.6}, {"member": "La", "r²SCAN+rVV10": 48.9, "r²SCAN": 50.2, "PBEsol": 44.9, "LDA": 42.4, "HSE06": 45.3}, {"member": "Gd", "r²SCAN+rVV10": 28.5, "r²SCAN": 27.7, "PBEsol": 28.3, "LDA": 26.7, "HSE06": 27.6}, {"member": "Ga", "note": "No value, as the reversed state relaxed to a structure nearer to the tetragonal phase."}, {"member": "Sc", "r²SCAN+rVV10": 30.3, "r²SCAN": 30.5, "PBEsol": 30.2, "LDA": 26.1, "HSE06": 30.9}, {"member": "In", "r²SCAN+rVV10": 29.7, "r²SCAN": 29.8, "PBEsol": 29.4, "LDA": 25.8, "HSE06": 29.8}, {"member": "Nd", "r²SCAN+rVV10": 41.9, "r²SCAN": 39.9, "PBEsol": 37.8, "LDA": 39.4, "HSE06": 37.7}, {"member": "Er", "r²SCAN+rVV10": 31.8, "r²SCAN": 31.5, "PBEsol": 31.5, "LDA": 27.8, "HSE06": 31.8}, {"member": "Lu", "r²SCAN+rVV10": 31.1, "r²SCAN": 31.1, "PBEsol": 31.2, "LDA": 27.4, "HSE06": 31.3}], "agreement": {"margin": 2.0, "all methods": {"on_each_member's_sign": {"agree": 8, "disagree": 0}, "on_each_pair's_order": {"agree": 13, "disagree": 0, "too_close_to_tell": 15}}, "r²SCAN against r²SCAN+rVV10": {"on_each_member's_sign": {"agree": 8, "disagree": 0}, "on_each_pair's_order": {"agree": 17, "disagree": 0, "too_close_to_tell": 11}, "mean_difference": -0.225, "mean_absolute_difference_as_percent_of_the_mean_size": 1.8, "mean_absolute_difference_in_changes_between_members_as_percent_of_their_mean_size": 14.1}, "PBEsol against r²SCAN+rVV10": {"on_each_member's_sign": {"agree": 8, "disagree": 0}, "on_each_pair's_order": {"agree": 18, "disagree": 0, "too_close_to_tell": 10}, "mean_difference": -1.18, "mean_absolute_difference_as_percent_of_the_mean_size": 3.5, "mean_absolute_difference_in_changes_between_members_as_percent_of_their_mean_size": 23.7}, "LDA against r²SCAN+rVV10": {"on_each_member's_sign": {"agree": 8, "disagree": 0}, "on_each_pair's_order": {"agree": 14, "disagree": 0, "too_close_to_tell": 14}, "mean_difference": -3.84, "mean_absolute_difference_as_percent_of_the_mean_size": 11.2, "mean_absolute_difference_in_changes_between_members_as_percent_of_their_mean_size": 20.3}, "HSE06 against r²SCAN+rVV10": {"on_each_member's_sign": {"agree": 8, "disagree": 0}, "on_each_pair's_order": {"agree": 16, "disagree": 0, "too_close_to_tell": 12}, "mean_difference": -1.05, "mean_absolute_difference_as_percent_of_the_mean_size": 3.7, "mean_absolute_difference_in_changes_between_members_as_percent_of_their_mean_size": 26.7}}}, {"quantity": "the barrier to uniform reversal across the cation planes, in meV per formula unit", "methods_and_checks": ["DFT, from structures that the learned potential PET-MAD proposed. Each semilocal functional has its own relaxations, and any other method is a single point on those of r²SCAN+rVV10. A film is a bulk cell, strained from its own composition's stress-free polar phase. A barrier is its top over the starting state, so it leaves out the larger climb from any lower structure on the way. Barriers have no measured values. The nearest checks against measurements follow, for r²SCAN+rVV10. The steepest slope of a uniform reversal's energy against its polarisation, on the route where it's least, against the coercive fields along c of (111) HfO2 films with Ce, Y or Zr: 7.7 times as large on 5 values (mark 50%). This missed our marks. Films switch by nuclei and moving walls."], "members": [{"member": "Al", "r²SCAN+rVV10": 131.0, "r²SCAN": 143.6, "PBEsol": 130.4, "LDA": 127.6, "HSE06": 161.9}, {"member": "Y", "r²SCAN+rVV10": 134.8, "r²SCAN": 145.5, "PBEsol": 137.4, "LDA": 137.3, "HSE06": 164.9}, {"member": "La", "r²SCAN+rVV10": 124.5, "r²SCAN": 135.0, "PBEsol": 126.8, "LDA": 125.9, "HSE06": 152.5}, {"member": "Gd", "r²SCAN+rVV10": 147.1, "r²SCAN": 158.3, "PBEsol": 149.7, "LDA": 149.6, "HSE06": 179.0}, {"member": "Ga", "r²SCAN+rVV10": 127.6, "r²SCAN": 140.5, "PBEsol": 128.6, "LDA": 125.9, "HSE06": 159.1}, {"member": "Sc", "r²SCAN+rVV10": 135.1, "r²SCAN": 144.8, "PBEsol": 137.2, "LDA": 137.7, "HSE06": 163.8}, {"member": "In", "r²SCAN+rVV10": 149.0, "r²SCAN": 158.1, "PBEsol": 150.3, "LDA": 152.1, "HSE06": 176.6}, {"member": "Nd", "r²SCAN+rVV10": 126.1, "r²SCAN": 136.7, "PBEsol": 128.4, "LDA": 127.8, "HSE06": 154.7}, {"member": "Er", "r²SCAN+rVV10": 135.3, "r²SCAN": 146.3, "PBEsol": 138.1, "LDA": 137.9, "HSE06": 165.4}, {"member": "Lu", "r²SCAN+rVV10": 138.5, "r²SCAN": 149.3, "PBEsol": 141.2, "LDA": 141.3, "HSE06": 168.4}], "agreement": {"margin": 2.0, "all methods": {"on_each_member's_sign": {"agree": 10, "disagree": 0}, "on_each_pair's_order": {"agree": 33, "disagree": 1, "too_close_to_tell": 11}}, "r²SCAN against r²SCAN+rVV10": {"on_each_member's_sign": {"agree": 10, "disagree": 0}, "on_each_pair's_order": {"agree": 37, "disagree": 0, "too_close_to_tell": 8}, "mean_difference": 10.9, "mean_absolute_difference_as_percent_of_the_mean_size": 8.1, "mean_absolute_difference_in_changes_between_members_as_percent_of_their_mean_size": 13.6}, "PBEsol against r²SCAN+rVV10": {"on_each_member's_sign": {"agree": 10, "disagree": 0}, "on_each_pair's_order": {"agree": 36, "disagree": 0, "too_close_to_tell": 9}, "mean_difference": 1.91, "mean_absolute_difference_as_percent_of_the_mean_size": 1.5, "mean_absolute_difference_in_changes_between_members_as_percent_of_their_mean_size": 11.6}, "LDA against r²SCAN+rVV10": {"on_each_member's_sign": {"agree": 10, "disagree": 0}, "on_each_pair's_order": {"agree": 35, "disagree": 0, "too_close_to_tell": 10}, "mean_difference": 1.41, "mean_absolute_difference_as_percent_of_the_mean_size": 1.8, "mean_absolute_difference_in_changes_between_members_as_percent_of_their_mean_size": 22.7}, "HSE06 against r²SCAN+rVV10": {"on_each_member's_sign": {"agree": 10, "disagree": 0}, "on_each_pair's_order": {"agree": 38, "disagree": 0, "too_close_to_tell": 7}, "mean_difference": 29.7, "mean_absolute_difference_as_percent_of_the_mean_size": 22.0, "mean_absolute_difference_in_changes_between_members_as_percent_of_their_mean_size": 18.2}}}, {"quantity": "the barrier on the lowest free path found, in meV per formula unit", "methods_and_checks": ["DFT, from structures that the learned potential PET-MAD proposed. Each semilocal functional has its own relaxations, and any other method is a single point on those of r²SCAN+rVV10. A film is a bulk cell, strained from its own composition's stress-free polar phase. A barrier is its top over the starting state, so it leaves out the larger climb from any lower structure on the way. On a free path the rows of atoms needn't reverse in step, so its barrier depends on the cell's size. The main method is r²SCAN+rVV10. The other methods have only the saddle that is highest in the main one. Barriers have no measured values. The nearest checks against measurements follow, for r²SCAN+rVV10. The steepest slope of a uniform reversal's energy against its polarisation, on the route where it's least, against the coercive fields along c of (111) HfO2 films with Ce, Y or Zr: 7.7 times as large on 5 values (mark 50%). This missed our marks. Films switch by nuclei and moving walls."], "members": [{"member": "Al", "note": "Not every route had a reversed state to search towards.", "r²SCAN+rVV10": 23.1, "r²SCAN": 21.3, "PBEsol": 23.9, "LDA": 25.5, "HSE06": 21.3}, {"member": "Y", "r²SCAN+rVV10": 28.6, "r²SCAN": 28.6, "PBEsol": 27.9, "LDA": 24.1, "HSE06": 28.1}, {"member": "La", "r²SCAN+rVV10": 29.5, "r²SCAN": 27.9, "PBEsol": 26.5, "LDA": 23.7, "HSE06": 25.7}, {"member": "Gd", "r²SCAN+rVV10": 16.4, "r²SCAN": 16.4, "PBEsol": 16.8, "LDA": 14.4, "HSE06": 15.5}, {"member": "Ga", "note": "Not every route had a reversed state to search towards.", "r²SCAN+rVV10": 23.4, "r²SCAN": 21.3, "PBEsol": 23.8, "LDA": 25.8, "HSE06": 20.8}, {"member": "Sc", "note": "Its rows are in step at its top.", "r²SCAN+rVV10": 28.2, "r²SCAN": 28.8, "PBEsol": 28.1, "LDA": 23.5, "HSE06": 29.1}, {"member": "In", "r²SCAN+rVV10": 28.5, "r²SCAN": 28.9, "PBEsol": 28.0, "LDA": 23.8, "HSE06": 28.8}, {"member": "Nd", "r²SCAN+rVV10": 27.5, "r²SCAN": 26.4, "PBEsol": 25.6, "LDA": 22.5, "HSE06": 24.6}, {"member": "Er", "r²SCAN+rVV10": 28.3, "r²SCAN": 28.3, "PBEsol": 27.9, "LDA": 23.8, "HSE06": 28.3}, {"member": "Lu", "r²SCAN+rVV10": 28.0, "r²SCAN": 28.2, "PBEsol": 27.9, "LDA": 23.6, "HSE06": 28.2}], "agreement": {"margin": 2.0, "all methods": {"on_each_member's_sign": {"agree": 10, "disagree": 0}, "on_each_pair's_order": {"agree": 9, "disagree": 5, "too_close_to_tell": 31}}, "r²SCAN against r²SCAN+rVV10": {"on_each_member's_sign": {"agree": 10, "disagree": 0}, "on_each_pair's_order": {"agree": 23, "disagree": 0, "too_close_to_tell": 22}, "mean_difference": -0.54, "mean_absolute_difference_as_percent_of_the_mean_size": 3.0, "mean_absolute_difference_in_changes_between_members_as_percent_of_their_mean_size": 28.2}, "PBEsol against r²SCAN+rVV10": {"on_each_member's_sign": {"agree": 10, "disagree": 0}, "on_each_pair's_order": {"agree": 21, "disagree": 0, "too_close_to_tell": 24}, "mean_difference": -0.51, "mean_absolute_difference_as_percent_of_the_mean_size": 3.2, "mean_absolute_difference_in_changes_between_members_as_percent_of_their_mean_size": 31.1}, "LDA against r²SCAN+rVV10": {"on_each_member's_sign": {"agree": 10, "disagree": 0}, "on_each_pair's_order": {"agree": 9, "disagree": 5, "too_close_to_tell": 31}, "mean_difference": -3.08, "mean_absolute_difference_as_percent_of_the_mean_size": 15.4, "mean_absolute_difference_in_changes_between_members_as_percent_of_their_mean_size": 75.9}, "HSE06 against r²SCAN+rVV10": {"on_each_member's_sign": {"agree": 10, "disagree": 0}, "on_each_pair's_order": {"agree": 23, "disagree": 0, "too_close_to_tell": 22}, "mean_difference": -1.11, "mean_absolute_difference_as_percent_of_the_mean_size": 5.3, "mean_absolute_difference_in_changes_between_members_as_percent_of_their_mean_size": 45.8}}}, {"quantity": "the polarisation that reverses by the tetragonal structure, in μC/cm²", "methods_and_checks": ["DFT, from structures that the learned potential PET-MAD proposed. Each semilocal functional has its own relaxations, and any other method is a single point on those of r²SCAN+rVV10. A film is a bulk cell, strained from its own composition's stress-free polar phase. The nearest checks against measurements follow, for r²SCAN+rVV10. The polarisation by the tetragonal route, against spontaneous ones inferred from Y-doped HfO2 films: 12% off on 3 values (mark 20%). This met our marks. That polarisation, against √3 times the remanent one of (111) HfO2 films with Ce, Y or Zr: 2.1 times as large on 5 values (mark 20%); the changes are 46% off; 2 of 2 go the right way. This missed our marks. A remanent value counts only the part of a film that is polar and switches."], "members": [{"member": "Al", "note": "No value, as the reversed state relaxed to a structure nearer to the tetragonal phase."}, {"member": "Y", "r²SCAN+rVV10": 48.0, "r²SCAN": 46.2, "PBEsol": 48.8, "LDA": 50.3}, {"member": "La", "r²SCAN+rVV10": 45.8, "r²SCAN": 44.0, "PBEsol": 46.6, "LDA": 46.4}, {"member": "Gd", "r²SCAN+rVV10": 47.6, "r²SCAN": 46.1, "PBEsol": 48.6, "LDA": 49.5}, {"member": "Ga", "note": "No value, as the reversed state relaxed to a structure nearer to the tetragonal phase."}, {"member": "Sc", "r²SCAN+rVV10": 49.6, "r²SCAN": 47.8, "PBEsol": 50.3, "LDA": 51.9}, {"member": "In", "r²SCAN+rVV10": 49.6, "r²SCAN": 47.7, "PBEsol": 50.2, "LDA": 52.0}, {"member": "Nd", "r²SCAN+rVV10": 47.0, "r²SCAN": 45.0, "PBEsol": 47.7, "LDA": 49.0}, {"member": "Er", "r²SCAN+rVV10": 48.3, "r²SCAN": 46.6, "PBEsol": 49.1, "LDA": 50.7}, {"member": "Lu", "r²SCAN+rVV10": 48.8, "r²SCAN": 47.1, "PBEsol": 49.6, "LDA": 51.2}], "agreement": {"margin": 0.3, "all methods": {"on_each_member's_sign": {"agree": 8, "disagree": 0}, "on_each_pair's_order": {"agree": 25, "disagree": 0, "too_close_to_tell": 3}}, "r²SCAN against r²SCAN+rVV10": {"on_each_member's_sign": {"agree": 8, "disagree": 0}, "on_each_pair's_order": {"agree": 25, "disagree": 0, "too_close_to_tell": 3}, "mean_difference": -1.77, "mean_absolute_difference_as_percent_of_the_mean_size": 3.7, "mean_absolute_difference_in_changes_between_members_as_percent_of_their_mean_size": 11.0}, "PBEsol against r²SCAN+rVV10": {"on_each_member's_sign": {"agree": 8, "disagree": 0}, "on_each_pair's_order": {"agree": 25, "disagree": 0, "too_close_to_tell": 3}, "mean_difference": 0.775, "mean_absolute_difference_as_percent_of_the_mean_size": 1.6, "mean_absolute_difference_in_changes_between_members_as_percent_of_their_mean_size": 8.3}, "LDA against r²SCAN+rVV10": {"on_each_member's_sign": {"agree": 8, "disagree": 0}, "on_each_pair's_order": {"agree": 26, "disagree": 0, "too_close_to_tell": 2}, "mean_difference": 2.04, "mean_absolute_difference_as_percent_of_the_mean_size": 4.2, "mean_absolute_difference_in_changes_between_members_as_percent_of_their_mean_size": 37.5}}}, {"quantity": "the polarisation that reverses across the cation planes, in μC/cm²", "methods_and_checks": ["DFT, from structures that the learned potential PET-MAD proposed. Each semilocal functional has its own relaxations, and any other method is a single point on those of r²SCAN+rVV10. A film is a bulk cell, strained from its own composition's stress-free polar phase. The nearest checks against measurements follow, for r²SCAN+rVV10. The polarisation by the tetragonal route, against spontaneous ones inferred from Y-doped HfO2 films: 12% off on 3 values (mark 20%). This met our marks. That polarisation, against √3 times the remanent one of (111) HfO2 films with Ce, Y or Zr: 2.1 times as large on 5 values (mark 20%); the changes are 46% off; 2 of 2 go the right way. This missed our marks. A remanent value counts only the part of a film that is polar and switches."], "members": [{"member": "Al", "r²SCAN+rVV10": 73.7, "r²SCAN": 75.1, "PBEsol": 72.1, "LDA": 71.9}, {"member": "Y", "r²SCAN+rVV10": 66.6, "r²SCAN": 67.8, "PBEsol": 66.4, "LDA": 66.8}, {"member": "La", "r²SCAN+rVV10": 65.3, "r²SCAN": 66.8, "PBEsol": 65.7, "LDA": 65.7}, {"member": "Gd", "r²SCAN+rVV10": 67.5, "r²SCAN": 68.5, "PBEsol": 67.2, "LDA": 68.2}, {"member": "Ga", "r²SCAN+rVV10": 71.7, "r²SCAN": 73.1, "PBEsol": 70.8, "LDA": 71.2}, {"member": "Sc", "r²SCAN+rVV10": 66.3, "r²SCAN": 67.6, "PBEsol": 66.2, "LDA": 66.4}, {"member": "In", "r²SCAN+rVV10": 67.2, "r²SCAN": 68.5, "PBEsol": 67.0, "LDA": 67.2}, {"member": "Nd", "r²SCAN+rVV10": 65.6, "r²SCAN": 67.3, "PBEsol": 66.0, "LDA": 66.0}, {"member": "Er", "r²SCAN+rVV10": 66.4, "r²SCAN": 67.7, "PBEsol": 66.3, "LDA": 66.6}, {"member": "Lu", "r²SCAN+rVV10": 66.3, "r²SCAN": 67.5, "PBEsol": 66.1, "LDA": 66.4}], "agreement": {"margin": 0.3, "all methods": {"on_each_member's_sign": {"agree": 10, "disagree": 0}, "on_each_pair's_order": {"agree": 34, "disagree": 0, "too_close_to_tell": 11}}, "r²SCAN against r²SCAN+rVV10": {"on_each_member's_sign": {"agree": 10, "disagree": 0}, "on_each_pair's_order": {"agree": 35, "disagree": 0, "too_close_to_tell": 10}, "mean_difference": 1.33, "mean_absolute_difference_as_percent_of_the_mean_size": 2.0, "mean_absolute_difference_in_changes_between_members_as_percent_of_their_mean_size": 7.6}, "PBEsol against r²SCAN+rVV10": {"on_each_member's_sign": {"agree": 10, "disagree": 0}, "on_each_pair's_order": {"agree": 34, "disagree": 0, "too_close_to_tell": 11}, "mean_difference": -0.28, "mean_absolute_difference_as_percent_of_the_mean_size": 0.7, "mean_absolute_difference_in_changes_between_members_as_percent_of_their_mean_size": 22.3}, "LDA against r²SCAN+rVV10": {"on_each_member's_sign": {"agree": 10, "disagree": 0}, "on_each_pair's_order": {"agree": 37, "disagree": 0, "too_close_to_tell": 8}, "mean_difference": -0.02, "mean_absolute_difference_as_percent_of_the_mean_size": 0.7, "mean_absolute_difference_in_changes_between_members_as_percent_of_their_mean_size": 24.5}}}]}